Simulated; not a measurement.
{"formula": "ReTcS4", "space_group": "P-1", "property": "Bader charges", "method": {"name": "r²SCAN+rVV10, with Bader's analysis of the density", "program": "our DFT code", "known_error": "In our tests on over 100 crystals, our DFT code's and VASP's mean charges of an element differed by 0.01 e in the median, and by about 0.3 e at most, in perchlorates, where our DFT code's match a calculation with all the electrons."}, "notes": ["Sites are numbered by element in the order of the structure's list, and are given only where an element's atoms differ by 0.05 e or more.", "A Bader charge is not an oxidation state: in a salt it's usually smaller, and in an alloy it also counts how the atoms share the space.", "Our own script averages the atoms' charges, and gives any maximum of the density on a bond between two like atoms of a non-metal or metalloid to those atoms.", "The values leave out spin–orbit coupling."], "caution": "The crystal's structure or ground state is in some doubt; see the notes after the results.", "structure": {"cell": {"a": 6.366, "b": 6.46, "c": 6.428, "alpha": 91.49, "beta": 105.01, "gamma": 118.9}, "sites": [["Re", "2i", 0.0113, 0.2132, 0.0016], ["Tc", "2i", 0.4405, 0.1892, 0.0065], ["S", "2i", 0.2263, 0.8448, 0.7469], ["S", "2i", 0.2475, 0.1166, 0.2827], ["S", "2i", 0.2537, 0.6338, 0.1962], ["S", "2i", 0.2714, 0.3897, 0.7794]], "relaxed_in": "r²SCAN+rVV10", "starting_structure": "a calculated one from the Open Quantum Materials Database"}, "values": {"mean_charges_e": {"Re": 1.18, "Tc": 1.01, "S": -0.55}, "charges_of_unlike_sites_e": {"S1": -0.52, "S2": -0.5, "S3": -0.63, "S4": -0.55}, "mean_basin_volumes_Å3": {"Re": 12.6, "Tc": 12.2, "S": 21.3}}, "ground_state": {"method": "r²SCAN+rVV10", "program": "our DFT code", "energy_above_hull_meV_per_atom": 0, "magnetic_order": "none"}, "notes_on_the_results": {"notes": ["The remaining notes are on the crystal's structure and ground state.", "At its size, the gap in r²SCAN+rVV10 is typically 20 to 40% too narrow, by our tests, and can be under half the real one."]}, "run_times": {"this_property": ["Our DFT code, r²SCAN+rVV10 single point with Bader charges (12 atoms, 180 k-points): 14 s on 16 vCPUs (AMD EPYC)."]}}